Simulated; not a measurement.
{"formula": "Zr4CuGa", "space_group": "P4/mcc", "property": "orbital make-up of the electronic states", "method": {"name": "r²SCAN, with Löwdin's projections of the states", "program": "our DFT code", "known_error": "In our tests on 61 crystals, our DFT code and VASP agreed within 0.05 eV on a centre and 1 point on a share nine times in ten, but another choice of orbitals often changes a share by 10 to 60% of itself, and typically moves a centre by 0.1 eV, or by 0.3 for an early metal's d and 0.7 for a metal's p."}, "notes": ["Our DFT code projects the states on free atoms' orbitals, made orthogonal by Löwdin's method, and our own script averages over energy, so counts and shares are approximate.", "A shell's centre is the mean energy of the middle 80% of its filled states, over all its element's atoms, and its marks are the means around their 10% and 90% points. Its count includes its share of the bonds, so a formally empty shell has one too.", "Energies are from the Fermi level, and states are counted down to −12 eV, or −17 for Zr 4d, Ga 4s and Ga 4p. A shell may have gaps between its marks, so its centre is a mean and needn't be a level. Weight in a distant band can pull a mark far out, and the centre too.", "Densities of states are of both spins, and are converged to about 5%, except beside narrow peaks and in dips. Those at the Fermi level are averaged over about 0.1 eV, so beside a steep edge they take in its tail.", "The rest of the states lies in shells that aren't named, such as most elements' outer s, or in no orbital, as between the atoms. Most metals' empty p shells aren't projected on, so their neighbours' counts and shares take in part of that weight."], "caution": "The crystal's structure or ground state is in some doubt; see the notes after the results.", "structure": {"cell": {"a": 6.701, "c": 5.295}, "sites": [["Zr", "8m", 0.1535, 0.3417, 0], ["Cu", "2a", 0, 0, 0.25], ["Ga", "2c", 0.5, 0.5, 0.25]], "relaxed_in": "r²SCAN", "starting_structure": "a calculated one from the Alexandria database"}, "values": {"filled_shells": {"Zr 4d": {"electrons_per_atom": 3.1, "centre_eV": -1.25, "lower_mark_eV": -3.7, "upper_mark_eV": -0.3}, "Cu 3d": {"electrons_per_atom": 9.6, "centre_eV": -3.55, "lower_mark_eV": -4.0, "upper_mark_eV": -2.7}, "Ga 4s": {"electrons_per_atom": 1.1, "centre_eV": -6.47, "lower_mark_eV": -8.3, "upper_mark_eV": -2.5}, "Ga 4p": {"electrons_per_atom": 2.5, "centre_eV": -2.18, "lower_mark_eV": -5.7, "upper_mark_eV": -0.4}}, "states_at_the_fermi_level_per_eV_per_atom": 0.98, "mean_states_per_eV_per_atom_in_ranges_from_the_fermi_level": {"−1.5 to 0 eV": 1.21, "−0.3 to 0 eV": 1.09, "0 to 0.3 eV": 1.05, "0 to 1.5 eV": 0.76}, "shares_at_the_fermi_level_percent": {"Zr 4d": 78, "Ga 4p": 6, "Cu 3d": 2, "Ga 4s": 1, "the rest": 14}, "states_at_the_fermi_level_per_eV_per_atom_of_its_element": {"Zr 4d": 1.14, "Cu 3d": 0.14, "Ga 4s": 0.036, "Ga 4p": 0.34}}, "ground_state": {"method": "r²SCAN", "program": "our DFT code", "energy_above_hull_meV_per_atom": 30, "magnetic_order": "ferromagnetic", "kind_of_order_is_decided_in_this_method": false}, "notes_on_the_results": {"notes": ["Within 1.5 eV of the Fermi level the density of states, per eV and atom and averaged over about 0.1 eV, is highest (1.60) at −0.40 eV. It stays above half of that from −1.28 to +0.42 eV. Within 1.5 eV of the Fermi level it is lowest (0.56) at the lower end of that range.", "The remaining notes are on the crystal's structure and ground state.", "Another structure of this formula, one from Alexandria in space group I422, lies 12 meV per atom below the crystal.", "The magnetic order is undecided, since the lowest states are too close to rank with confidence. DFT often gives a metal weak moments that the real one lacks, so this one's may not be real."]}, "run_times": {"this_property": ["Our DFT code, r²SCAN single point with density of states (12 atoms, 252 k-points, 1,300-point k-mesh for the density of states, spin-polarised): 82 s on 16 vCPUs (Intel Xeon)."]}}